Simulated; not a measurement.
{"material": "amorphous SiO₂/largely crystalline HfO₂ with an oxide layer of 75% Pb and 25% Th", "family": "dipole layers between amorphous silica and largely crystalline hafnia", "design": {"dopant": "Pb", "codopant": "Th", "share": 25}, "added_cations_1e14_per_cm2": {"Pb": 5.44, "Th": 1.81}, "method": "Learned potentials made this structure. NEP89 quenched the two films, and PET-MAD relaxed them, and then, with every mass set to 25 u, melted the middle of the stack at 5000 K, held it at 3200 K for 4.5 ps, cooled it to 1400 K in 9 ps and then to 100 K, and relaxed it. r²SCAN at 500 eV (PAW, Γ point, dipole correction) then relaxed it for up to 12 steps, towards 0.12 eV/Å. Atoms tagged 0 stayed where the potentials put them, and those tagged 2 moved as one body. The undoped stacks' and crystalline oxides' values were calculated beforehand in the DFT code, with the same PAW files. A threshold shift is the vacuum step of a blank, which is the same stack with a layer of HfO₂, less this stack's.", "check_against_measurements": "This method missed its check: for six elements, differences between mean shifts were 0.32 V off, where 0.25 was allowed and predicting no change gives 0.44. That supports a large change's direction, and not its size. The other quantities are unchecked. No measured shift was compared for Pb. No measured shift was compared for Th.", "limits": "There is no silicon channel, gate metal or fixed charge, and the layer was put at the interface by hand. The potentials have no explicit long-range electrostatics. PET-MAD's energies favour large dipoles more than r²SCAN's do, so it probably exaggerates differences between layers. The slab's free faces can set its gap. The melt's height is fixed by an assumed volume for each oxide, which the added thickness mostly repeats.", "note": "This is one small glass. Its step scatters from glass to glass by 0.6 to 1.2 V, depending on the layer, so only the mean of many is a prediction. A state's shares are as the DFT code divides it among the atoms, and another division would give other shares.", "zero_of_the_shifts": "The blank only adds HfO₂ to HfO₂, which should shift nothing, yet its vacuum step lies 0.26 ± 0.05 V from that of the stack with no layer, for an unknown cause. So the zero of these shifts is unsure by about that much, and those from the blank were mostly more negative than the measured ones.", "threshold_shift_of_all_cells_V": {"mean": -0.705, "standard_error": 0.078, "cells": 128, "mean_from_the_stack_with_no_layer": -0.44}, "r2SCAN": {"vacuum_step_hafnia_less_silica_eV": -1.112, "slab_gap_eV": 2.442, "highest_filled_state_shares": {"O": 0.72, "Si": 0.02, "Hf": 0.03, "Pb": 0.23, "Th": 0.0}, "lowest_empty_state_shares": {"O": 0.31, "Si": 0.02, "Hf": 0.01, "Pb": 0.66, "Th": 0.0}, "threshold_shift_V": -0.815, "largest_force_left_eV_per_angstrom": 0.519, "dopants": {"Pb": {"effective_coordination_number": 3.21, "oxygen_bond_angstrom": 2.297, "share_of_its_oxygens_on_Si": 0.44, "share_of_its_oxygens_on_Hf": 0.72}, "Th": {"effective_coordination_number": 6.0, "oxygen_bond_angstrom": 2.361, "share_of_its_oxygens_on_Si": 0.17, "share_of_its_oxygens_on_Hf": 0.83}}, "Si_O_Si_bridges": 42, "oxygens_on_one_Si": 12, "O_O_bonds": 0}, "structure_from_the_learned_potentials": {"cell_angstrom": [10.5, 10.5, 30.0], "elements": "O O O O Si O O Si Si Si O O Si O O O O Si Si O O O O O Si Si O Si O O O O O Si Si Si O Si Si Si Si O O O O O O Si O O O O O O O O O O Si Si Si O O Si O O Si O O O Si O O O O O Hf O O Hf O O O O Hf O O O O O O O Hf O Hf O Hf O O Hf O O Hf Hf Hf Hf O Hf Hf O O Hf O O Hf O O O O O O Hf Hf O Hf O O O O O Hf Hf Hf O O Hf O Hf O O Hf O O O O Pb Pb O Pb O Pb Th O O Pb O O O Th Pb O O", "tags": "101101000001100010010001011001010111111110001101100101011110111010010001211112222122122111112211122211121112211212122121211121121212222212211222111111111111111111", "positions_angstrom": [[2.418, 6.734, 10.479], [8.428, 9.501, 7.566], [1.019, 2.816, 9.899], [10.124, 6.822, 16.792], [6.46, 1.243, 6.09], [8.722, 8.26, 12.067], [7.334, 5.438, 5.807], [0.918, 10.482, 6.604], [5.293, 10.36, 8.334], [8.407, 6.592, 6.265], [3.147, 2.494, 6.173], [7.901, 6.25, 15.542], [7.272, 8.164, 11.444], [2.041, 4.934, 6.143], [6.105, 4.55, 8.056], [6.341, 0.931, 7.682], [5.011, 10.346, 9.929], [0.314, 2.493, 8.416], [7.405, 8.448, 8.262], [1.771, 10.162, 10.244], [0.814, 1.424, 7.326], [8.409, 8.034, 5.434], [5.873, 8.886, 7.873], [4.544, 5.186, 10.257], [0.693, 5.272, 7.011], [5.163, 10.357, 11.559], [5.603, 1.39, 11.999], [3.574, 0.929, 6.218], [9.287, 2.164, 8.81], [5.402, 2.826, 9.876], [3.861, 0.274, 7.694], [3.811, 10.07, 12.377], [2.281, 0.068, 5.706], [0.596, 9.5, 9.408], [8.945, 7.448, 15.91], [7.335, 9.898, 17.348], [2.286, 4.362, 11.567], [0.99, 6.609, 9.745], [8.954, 1.127, 10.049], [5.489, 6.421, 13.042], [8.875, 2.807, 12.459], [7.872, 6.982, 7.757], [10.147, 10.115, 5.655], [5.003, 0.852, 5.42], [6.333, 9.362, 12.008], [0.23, 7.995, 9.924], [0.218, 3.897, 7.675], [6.473, 2.219, 10.92], [10.234, 3.731, 12.23], [9.927, 5.966, 6.24], [1.153, 6.205, 8.238], [9.593, 8.262, 14.678], [7.592, 0.254, 5.429], [9.398, 1.483, 11.606], [3.555, 4.084, 8.183], [7.356, 1.101, 10.128], [3.943, 6.244, 12.523], [5.824, 5.139, 13.98], [0.782, 4.021, 11.016], [6.264, 4.364, 6.425], [3.317, 5.609, 11.208], [9.709, 10.276, 9.708], [0.15, 5.393, 10.421], [4.898, 4.13, 9.097], [7.526, 3.26, 11.611], [6.743, 2.852, 5.975], [3.355, 4.049, 6.558], [8.263, 10.066, 18.722], [0.94, 9.397, 7.808], [4.732, 4.597, 5.869], [8.635, 9.6, 5.957], [7.422, 8.37, 9.851], [4.554, 9.52, 22.765], [8.206, 2.538, 18.774], [0.966, 2.414, 15.195], [5.614, 2.426, 18.668], [2.121, 1.685, 16.691], [7.323, 0.774, 24.525], [2.025, 9.518, 22.559], [0.783, 2.52, 24.147], [7.322, 7.776, 24.536], [4.649, 7.517, 16.683], [7.322, 4.269, 24.531], [4.879, 4.274, 24.573], [4.508, 0.713, 18.81], [4.879, 7.768, 24.576], [4.558, 2.522, 22.76], [8.324, 7.809, 20.954], [0.394, 5.571, 19.423], [8.382, 4.231, 20.849], [2.819, 4.207, 20.701], [3.292, 9.474, 18.836], [6.028, 2.521, 24.154], [9.801, 9.52, 22.768], [5.944, 6.242, 15.706], [3.353, 7.759, 20.946], [6.898, 2.571, 20.394], [4.881, 0.773, 24.576], [7.274, 6.029, 22.576], [6.026, 9.52, 24.157], [7.472, 0.74, 16.462], [0.885, 7.935, 20.484], [9.71, 1.09, 19.154], [0.778, 6.021, 24.15], [1.906, 2.322, 20.486], [2.142, 9.45, 20.505], [3.276, 0.766, 20.922], [3.44, 7.77, 23.044], [6.022, 6.021, 24.157], [9.422, 3.922, 16.944], [8.188, 5.964, 18.868], [8.687, 7.772, 23.058], [5.636, 6.042, 18.68], [7.272, 9.522, 22.572], [6.909, 6.074, 20.365], [4.557, 6.023, 22.757], [10.135, 4.274, 24.578], [5.853, 4.325, 16.551], [2.076, 7.774, 24.523], [5.928, 8.007, 20.18], [9.803, 6.024, 22.764], [1.973, 6.196, 20.434], [7.196, 9.546, 20.508], [2.574, 3.759, 16.855], [3.443, 4.272, 23.042], [2.875, 2.063, 18.763], [5.856, 9.682, 18.02], [2.029, 2.523, 22.559], [5.815, 4.273, 20.508], [2.076, 4.268, 24.516], [4.523, 7.749, 18.652], [3.445, 0.771, 23.042], [8.691, 4.273, 23.056], [10.136, 0.772, 24.576], [9.805, 2.524, 22.764], [0.781, 9.518, 24.149], [0.77, 0.45, 20.267], [8.693, 0.772, 23.054], [2.076, 0.769, 24.513], [3.055, 6.319, 18.758], [9.397, 4.376, 18.983], [2.027, 6.027, 22.563], [10.134, 7.769, 24.58], [7.278, 2.526, 22.57], [5.507, 7.567, 14.185], [4.107, 9.659, 15.212], [9.795, 7.727, 18.857], [8.502, 0.816, 20.927], [0.858, 4.592, 15.619], [4.048, 0.954, 16.811], [2.056, 0.806, 12.024], [7.607, 3.0, 16.158], [6.502, 6.764, 11.813], [5.929, 0.651, 20.411], [10.322, 7.278, 12.914], [0.289, 0.895, 17.457], [7.903, 8.549, 16.655], [2.004, 0.01, 15.342], [4.261, 4.247, 18.427], [10.306, 0.378, 15.106], [8.512, 2.699, 14.018], [0.181, 2.854, 19.646]]}, "structure_after_r2SCAN": {"cell_angstrom": [10.5, 10.5, 30.0], "elements": "O O O O Si O O Si Si Si O O Si O O O O Si Si O O O O O Si Si O Si O O O O O Si Si Si O Si Si Si Si O O O O O O Si O O O O O O O O O O Si Si Si O O Si O O Si O O O Si O O O O O Hf O O Hf O O O O Hf O O O O O O O Hf O Hf O Hf O O Hf O O Hf Hf Hf Hf O Hf Hf O O Hf O O Hf O O O O O O Hf Hf O Hf O O O O O Hf Hf Hf O O Hf O Hf O O Hf O O O O Pb Pb O Pb O Pb Th O O Pb O O O Th Pb O O", "tags": "101101000001100010010001011001010111111110001101100101011110111010010001211112222122122111112211122211121112211212122121211121121212222212211222111111111111111111", "positions_angstrom": [[2.399, 6.7, 10.564], [8.428, 9.501, 7.566], [1.069, 2.76, 9.872], [11.102, 6.534, 16.48], [6.46, 1.243, 6.09], [8.592, 8.191, 12.274], [7.334, 5.438, 5.807], [0.918, 10.482, 6.604], [5.293, 10.36, 8.334], [8.407, 6.592, 6.265], [3.147, 2.494, 6.173], [8.858, 6.423, 14.954], [7.254, 8.175, 11.435], [2.041, 4.934, 6.143], [6.105, 4.55, 8.056], [6.341, 0.931, 7.682], [5.014, 10.369, 9.917], [0.314, 2.493, 8.416], [7.405, 8.448, 8.262], [1.83, 10.068, 10.206], [0.814, 1.424, 7.326], [8.409, 8.034, 5.434], [5.873, 8.886, 7.873], [4.532, 5.23, 10.21], [0.693, 5.272, 7.011], [5.159, 10.372, 11.538], [5.599, 1.393, 12.005], [3.574, 0.929, 6.218], [9.287, 2.164, 8.81], [5.47, 2.893, 9.947], [3.861, 0.274, 7.694], [3.832, 10.039, 12.357], [2.281, 0.068, 5.706], [0.604, 9.457, 9.407], [10.022, 7.374, 15.68], [8.672, 9.694, 17.39], [2.35, 4.294, 11.538], [1.002, 6.57, 9.76], [8.979, 1.107, 10.046], [5.59, 6.343, 12.992], [9.02, 2.697, 12.523], [7.872, 6.982, 7.757], [10.147, 10.115, 5.655], [5.003, 0.852, 5.42], [6.347, 9.401, 11.997], [0.223, 7.951, 9.928], [0.218, 3.897, 7.675], [6.529, 2.23, 10.981], [10.34, 3.65, 12.216], [9.927, 5.966, 6.24], [1.153, 6.205, 8.238], [10.665, 8.282, 14.512], [7.592, 0.254, 5.429], [9.484, 1.416, 11.586], [3.555, 4.084, 8.183], [7.381, 1.112, 10.153], [4.03, 6.082, 12.584], [6.261, 5.092, 13.739], [0.848, 3.959, 10.993], [6.264, 4.364, 6.425], [3.348, 5.572, 11.236], [9.736, 10.262, 9.685], [0.19, 5.3, 10.366], [4.898, 4.13, 9.097], [7.621, 3.167, 11.756], [6.743, 2.852, 5.975], [3.355, 4.049, 6.558], [9.68, 9.846, 18.706], [0.94, 9.397, 7.808], [4.732, 4.597, 5.869], [8.635, 9.6, 5.957], [7.505, 8.423, 9.855], [5.962, 9.359, 22.744], [9.578, 2.333, 18.801], [2.338, 2.183, 15.148], [7.035, 2.345, 18.512], [3.482, 1.561, 16.712], [8.731, 0.612, 24.504], [3.433, 9.357, 22.538], [2.191, 2.359, 24.126], [8.731, 7.615, 24.515], [6.17, 7.314, 16.755], [8.73, 4.108, 24.51], [6.288, 4.113, 24.552], [5.893, 0.585, 18.781], [6.287, 7.607, 24.555], [5.966, 2.361, 22.739], [9.751, 7.662, 20.91], [1.764, 5.407, 19.269], [9.793, 4.07, 20.837], [4.17, 4.072, 20.64], [4.694, 9.356, 18.838], [7.436, 2.36, 24.132], [11.209, 9.358, 22.747], [6.924, 6.098, 15.4], [4.721, 7.595, 20.917], [8.281, 2.412, 20.419], [6.289, 0.612, 24.555], [8.682, 5.868, 22.554], [7.434, 9.359, 24.136], [8.819, 0.501, 16.481], [2.239, 7.798, 20.375], [11.09, 0.912, 19.201], [2.186, 5.86, 24.128], [3.282, 2.169, 20.48], [3.512, 9.291, 20.48], [4.671, 0.619, 20.902], [4.848, 7.609, 23.023], [7.43, 5.86, 24.136], [10.621, 3.713, 16.907], [9.515, 5.754, 18.84], [10.095, 7.611, 23.037], [6.894, 5.843, 18.892], [8.68, 9.361, 22.55], [8.286, 5.881, 20.389], [5.965, 5.861, 22.736], [11.543, 4.113, 24.557], [7.033, 4.364, 16.472], [3.484, 7.613, 24.502], [7.323, 7.857, 20.223], [11.211, 5.863, 22.742], [3.304, 6.065, 20.381], [8.598, 9.359, 20.498], [3.837, 3.642, 16.857], [4.851, 4.111, 23.02], [4.261, 1.936, 18.76], [7.219, 9.525, 18.098], [3.438, 2.362, 22.538], [7.205, 4.056, 20.596], [3.484, 4.106, 24.495], [5.917, 7.608, 18.69], [4.853, 0.61, 23.021], [10.099, 4.112, 23.035], [11.544, 0.611, 24.555], [11.213, 2.363, 22.743], [2.189, 9.357, 24.128], [2.159, 0.311, 20.285], [10.101, 0.611, 23.032], [3.484, 0.607, 24.492], [4.369, 6.22, 18.707], [10.76, 4.174, 18.934], [3.435, 5.866, 22.542], [11.542, 7.608, 24.559], [8.686, 2.365, 22.549], [5.725, 7.417, 14.199], [5.323, 9.725, 14.933], [11.149, 7.457, 18.633], [9.898, 0.632, 20.93], [2.063, 4.379, 15.55], [5.437, 0.887, 16.786], [2.069, 0.739, 11.946], [8.642, 2.745, 16.425], [6.383, 6.818, 11.66], [7.333, 0.536, 20.354], [10.171, 6.927, 12.812], [1.654, 0.779, 17.492], [9.131, 8.328, 16.688], [3.316, -0.253, 15.604], [5.514, 4.149, 18.383], [11.666, 0.149, 15.261], [8.88, 2.56, 14.106], [1.55, 2.696, 19.649]]}, "run_times": ["melt and quench of 2 cells with the learned potential PET-MAD, 64 runs (162 atoms): 2,107 to 6,017 s each on 4 vCPUs (AMD EPYC, Intel Xeon).", "r²SCAN relaxation, 128 runs (162 atoms): 150 to 1,161 s each on 16 vCPUs (AMD EPYC, Intel Xeon).", "HSE06 single point, 4 runs (162 atoms): 513 to 1,019 s each on 16 vCPUs (AMD EPYC, Intel Xeon)."]}